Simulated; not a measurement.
{"series": "Scattering at NiAl(110), with roughness on the atoms' scale", "what_changes": "the roughness", "about": "These values are gathered from the members' own records, and the series may have further members that aren't given here. A pair of members is compared in the methods that have both. The methods disagree on it if two put it in opposite orders, each by more than any stated margin, and it's otherwise too close to tell if one is within that margin. Signs are counted likewise. A percentage is null where the mean size is within the margin. Agreement between methods doesn't show that they're right.", "quantities": [{"quantity": "drift_lost", "methods_and_checks": ["Plane-wave PAW DFT in the DFT code gave the probabilities with which the face reflects each Bloch state at the Fermi level of a half-infinite crystal into each other one. Boltzmann's equation then gave what that costs a current along the face, with the crystal's own band velocities and one mean free path for all states. Nothing is fitted. Structures were relaxed in r²SCAN (with rVV10 under a sheet), in cells about 1 nm wide, but for steps and ordered layers. A learned potential first relaxed any defects and roughness, and annealed or melted any cover that was laid at random, which may have ordered. All methods share those structures. Faces and their endings were chosen by their geometry, and not by their energies. drift_lost is 0 for a face that keeps every electron's velocity along it, and 1 for a diffuse one, and it passes 1 where electrons are turned back. One minus it is the specularity that gives a thick film the same resistivity under Fuchs' boundary condition on this crystal's own Fermi surface. That isn't the one that the free-electron formula would fit, nor the share that keeps its wavevector. The added resistivity times the thickness is for one such face on a film that is much thicker than the mean free path, and doesn't depend on that path. Both are means over the current's directions in the face, unless one is named. A point defect's cross-section is the rise in drift_lost over the flat bare face's, times the area for each defect. The atoms are frozen. Left out are roughness on scales beyond the cell, any conduction by surface states or by a covering layer itself, collisions while an electron lingers at the face, and a thin film's own quantised bands. This method missed its lab check. The main method differed from 14 measured rises in resistivity of thin single-crystal films, of 6 elemental metals, by a factor of 1.8 on average (all too low), with a guessed roughness or cover and the other face diffuse. In the one magnet it was over fourfold too low. It differed from 12 measured effects of covering or roughening a face by a factor of 2.0 on average, and on differences between one metal's covers did hardly better than predicting none. Nearly all of those measurements are from one laboratory. No compound has a firm check. Earlier calculations of scattering at faces missed too. For adsorbates in eight small cells, a cutoff of 570 eV, a thicker slab and a denser self-consistent mesh each moved drift_lost by at most 1.5%, four times the summed k-points by at most 3% (but one bare face's by 7%), and a deeper and finer relaxation by at most 6%. Cells 1.5 times as wide moved it by at most 3% for four rough faces and by +13% for an oxidised one, and raised four lone adsorbates' cross-sections by 0 to 23%. A smearing of 0.2 eV can itself change a face's reflections. Quantum wave packets, in tight-binding models fitted to DFT, were run on wide unrelaxed films 4 to 10 nm thick, with a lifetime of 15 fs. Their rise over the bulk's resistivity was the following multiple of this model's for the same finite film: 1.07 to 1.4 for rough Cu(111) and Cu(100), 1.4 to 1.6 for rough Rh(111), 1.6 to 2.4 for rough Mo(100), 0.8 to 0.9 for flat Cu(111), 1.2 to 1.3 for flat Rh(111), and 1.6 to 1.9 for flat Mo(100). On flat Cu(100) they gave a rise of 2 to 4%, where this model gives under 0.5%."], "members": [{"member": "flat and bare", "r²SCAN": 0.204, "PBEsol": 0.192, "LAK": 0.226}, {"member": "a quarter of a further layer, on random sites", "note": "A whole layer of the conductor is 2.02 Å thick.", "r²SCAN": 0.655, "PBEsol": 0.632, "LAK": 0.671}, {"member": "half of a further layer, on random sites", "note": "A whole layer of the conductor is 2.02 Å thick. Its two samples' drift_lost differs by 0.08.", "r²SCAN": 0.76, "PBEsol": 0.731, "LAK": 0.773}, {"member": "three quarters of a further layer, on random sites", "note": "A whole layer of the conductor is 2.02 Å thick.", "r²SCAN": 0.755, "PBEsol": 0.737, "LAK": 0.754}, {"member": "about half of a further layer, on the sites nearest to one point", "note": "It has one in each 93 Å². A whole layer of the conductor is 2.02 Å thick.", "r²SCAN": 0.777, "PBEsol": 0.754, "LAK": 0.786}, {"member": "about one further layer's atoms, heaped two layers high about one point", "note": "It has one in each 93 Å². A whole layer of the conductor is 2.02 Å thick.", "r²SCAN": 0.89, "PBEsol": 0.871, "LAK": 0.896}, {"member": "half of a further layer, as a strip between two straight steps", "note": "A whole layer of the conductor is 2.02 Å thick. Its steps are about 12.1 Å apart.", "r²SCAN": 0.578, "PBEsol": 0.555, "LAK": 0.599}], "agreement": {"margin": 0.02, "all methods": {"on_each_member's_sign": {"agree": 7, "disagree": 0}, "on_each_pair's_order": {"agree": 18, "disagree": 0, "too_close_to_tell": 3}}, "PBEsol against r²SCAN": {"on_each_member's_sign": {"agree": 7, "disagree": 0}, "on_each_pair's_order": {"agree": 18, "disagree": 0, "too_close_to_tell": 3}, "mean_difference": -0.021, "mean_absolute_difference_as_percent_of_the_mean_size": 3.2, "mean_absolute_difference_in_changes_between_members_as_percent_of_their_mean_size": 2.5}, "LAK against r²SCAN": {"on_each_member's_sign": {"agree": 7, "disagree": 0}, "on_each_pair's_order": {"agree": 19, "disagree": 0, "too_close_to_tell": 2}, "mean_difference": 0.0123, "mean_absolute_difference_as_percent_of_the_mean_size": 1.9, "mean_absolute_difference_in_changes_between_members_as_percent_of_their_mean_size": 4.1}}}]}